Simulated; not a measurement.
{"formula": "Fe3OF5", "space_group": "Pmn2_1", "property": "orbital make-up of the electronic states", "method": {"name": "r²SCAN+U (U = 2.5 eV on Fe), with Löwdin's projections of the states", "program": "our DFT code", "known_error": "In our tests on eleven compounds of Cr to Ni, VASP's U, which acts on other orbitals than our DFT code's, gave the d states 1 to 9 points more of the valence edge, in one made the lowest empty state another band's, and moved the d states' centre up by up to 0.4 eV and the anion's p down by up to 0.6 in the five where those were compared, while another choice of orbitals often changes a share by 10 to 60% of itself."}, "notes": ["Our DFT code projects the states on free atoms' orbitals, made orthogonal by Löwdin's method, and our own script averages over energy, so counts and shares are approximate.", "A shell's centre is the mean energy of the middle 80% of its filled states, over all its element's atoms, and its marks are the means around their 10% and 90% points. Its count includes its share of the bonds, so a formally empty shell has one too.", "What a shell has below the lowest energy that is counted, as in the 2s bands of N, O and F, is left out, so its count can be short.", "Energies are from the valence-band top, and states are counted down to −12 eV. A shell may have gaps between its marks, so its centre is a mean and needn't be a level. Weight in a distant band can pull a mark far out, and the centre too.", "The U lowers the filled states of the shell that it acts on and raises the empty ones, so these figures depend on its size.", "The shares of the highest filled and the lowest empty state are means over any states that are degenerate with them. Those within 0.3 eV can differ, since a flatter band nearby can outweigh that state.", "The rest of the states lies in shells that aren't named, such as most elements' outer s, or in no orbital, as between the atoms. Most metals' empty p shells aren't projected on, so their neighbours' counts and shares take in part of that weight.", "The remaining notes are on the crystal's structure and ground state.", "In our tests on five chlorides and bromides, the gap in r²SCAN with a U was up to 1.5 eV too narrow. We have tested no fluoride, whose gap may be several eV too narrow.", "r²SCAN+U can choose the wrong magnetic order, or give one to a crystal that really has none."], "caution": "The crystal's structure or ground state is in some doubt; see the notes after the results.", "values": {"filled_shells": {"Fe 3d": {"electrons_per_atom": 6.0, "centre_eV": -4.69, "lower_mark_eV": -8.5, "upper_mark_eV": -1.2}, "O 2p": {"electrons_per_atom": 5.2, "centre_eV": -3.93, "lower_mark_eV": -7.1, "upper_mark_eV": -2.2}, "F 2p": {"electrons_per_atom": 5.7, "centre_eV": -5.85, "lower_mark_eV": -7.6, "upper_mark_eV": -3.9}}, "shares_within_0.3_eV_of_the_valence_band_top_percent": {"Fe 3d": 96, "F 2p": 3}, "shares_within_0.3_eV_of_the_conduction_band_bottom_percent": {"Fe 3d": 94, "F 2p": 4, "O 2p": 1, "the rest": 1}, "shares_of_the_highest_filled_state_percent": {"Fe 3d": 98, "F 2p": 2}, "shares_of_the_lowest_empty_state_percent": {"Fe 3d": 96, "F 2p": 4}}, "structure": {"cell": {"a": 3.149, "b": 4.748, "c": 14.194}, "sites": [["Fe", "2a", 0, 0.2107, 0], ["Fe", "2a", 0, 0.2315, 0.3489], ["Fe", "2a", 0, 0.2672, 0.6774], ["O", "2a", 0, 0.9485, 0.4466], ["F", "2a", 0, 0.5294, 0.2465], ["F", "2a", 0, 0.5412, 0.9166], ["F", "2a", 0, 0.569, 0.576], ["F", "2a", 0, 0.9491, 0.1093], ["F", "2a", 0, 0.9608, 0.7729]], "relaxed_in": "r²SCAN+U (U = 2.5 eV on Fe)", "starting_structure": "a calculated one from the Alexandria database"}, "ground_state": {"method": "r²SCAN+U", "program": "our DFT code", "energy_above_hull_meV_per_atom": 23, "magnetic_order": "antiferromagnetic"}, "notes_on_the_results": {"notes": ["The remaining notes are on the crystal's structure and ground state.", "Another structure of this formula, one from the Materials Project in space group C2/m, lies 9 meV per atom below the crystal.", "In rougher runs, whose k-points may differ, another magnetic order lies only 3.4 meV per Fe above the one that is given, and has a gap in r²SCAN+U that is about 0.4 eV wider.", "The electrons with a U may settle in several states, and this is the lowest that a search found in this cell."]}, "run_times": {"this_property": ["Our DFT code, r²SCAN+U single point with density of states (18 atoms, 162 k-points, 864-point k-mesh for the density of states, spin-polarised): 2.7 min on 16 vCPUs (AMD EPYC)."]}}